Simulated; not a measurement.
{"film": "borophosphosilicate glass with three B and two P to 14 Si", "gas": "H₂", "bond": "Si–O", "reaction": "Si–O + H₂ → Si–H + H–O", "method": "Plane-wave PAW DFT in VASP 6.6.1, at Γ, in fixed periodic cells with one molecule and no spin. The learned potential PET-MAD, with D3(BJ), proposed paths from each bond's roomiest sides, chose the bonds that DFT repeats, and chose the optimiser's steps. r²SCAN+rVV10 converged every minimum and saddle on its own forces at 400 eV, and relaxed down both sides of each saddle. Vibrations, and the energies that an outcome or a doubt quotes, are also at those settings. The other energies are single points at those structures, at 600 eV and with harder PAW datasets for most non-metals, in r²SCAN+rVV10, r²SCAN, rev-vdW-DF2 and PBE0-D3(BJ), of which the last three may prefer other structures. The top and the products were also tried as a triplet and with opposed spins, in r²SCAN+rVV10.", "cells": "The film is modelled by 5 periodic cells, with no surface, which were chosen from 12 for a low energy and a wide gap. Each was built from chosen groups, with no dangling bond, by Wooten, Winer and Weaire's bond switching on our own rough springs, at a chosen 2.18 g/cm³, so its chemistry is assumed, and a deposited film has more defects. The learned potential PET-MAD-S 1.6 then relaxed each, with or without a brief anneal, and kept whichever of 40 or more local disturbances lowered it, and r²SCAN+rVV10 relaxed it to zero stress. This record uses 3 of them, with their atoms relaxed again in VASP.", "atoms_in_a_cell": {"Si": 28, "B": 6, "P": 4, "O": 75}, "check_against_measurements": "These reactions missed our check against the literature, which is thin, and covers only H₂O and H₂ at Si–O, Ge–O, Si–Si and Si–N. With zero-point energies, r²SCAN+rVV10's lowest energies of reaction were 0.5 to 1.6 eV under four measured enthalpies, in silica, a sodium silicate and amorphous silicon, with one sign right. That mean error of 1.1 eV, or 530% of their size, misses both our first mark of 35% and the looser 0.3 eV that replaced it. Looking afterwards, we found each measured value between our lowest and typical ones, so these quickly made cells' most strained bonds are probably weaker than those that such measurements see. Only two of three measured orders were right, as H₂ came out harder to free from silicon than from its nitride. Two barriers met their mark of 25% on average, which says little: H₂'s release from silicon was 36% too high, and SiO₂'s typical barrier for H₂O matched a value that a model only extrapolates from the growth of cracks.", "known_errors": "In 14 such reactions of small molecules, all four functionals put the top too low against CCSD(T), by 0.16 to 0.23 eV on average (12 to 18%). So their agreement doesn't bound the error, and a rate may be 10³ to 10⁴ times too high at 25 °C, though tunnelling would raise the true one. Their energies of reaction were 0.03 to 0.05 eV off (4 to 8%). At 26 bonds in films, none of them a sulphide or selenide, our second DFT code agreed in r²SCAN+rVV10 to about 0.01 eV (1 to 2%). So did a 2×2×2 mesh, but for In₂O₃ and silicon's Si–Si, where it was 0.05 to 0.08 eV higher (3 to 13%). The search can miss the molecule's lowest pose near a bond, which leaves a barrier too low. The rest is by the learned potential. In a cell twice as wide, tops moved by 0.05 eV on average (3%) and products by 0.08 eV (13%), mostly down. The choice of random bonds leaves a typical value unsure by about 0.2 eV (11% of a top, and 27% of an energy of reaction), and a lowest value depends on these cells' few most strained bonds. In eight cases of silicon's compounds with no metal, a search with twice the effort moved no lowest or median top or energy of reaction by over 0.07 eV (7% of their mean size).", "definitions": "The molecule H–Y splits across one of the film's bonds M–X, to give M–Y and X–H. Here M is Si, X is O, and Y is the molecule's other H. Energies over the free gas include the strain of making room in a cell of fixed volume, which a surface would spare, and which can outweigh the bonds' own energies in a dense film or for a large molecule. The molecule reacts alone, inside the film. A second molecule, a surface, a charge or a radical can lower the barrier greatly. Other reactions, as where H goes to an atom that isn't bonded to M, weren't searched, and may be easier or end lower. These products too may lie lower once they have moved further apart. The top is the path's highest saddle, and the barrier counts from the lowest minimum found before it, which is usually the intact molecule near the bond or bound to M. Its way through the film to that minimum isn't included, and may be the slower step. The potential also proposed other forms of the molecule and of the products near the path's two ends, and the ways between those and the path weren't followed. The energy of reaction is that of the products' lowest form found. Where the film relaxed lower once the gas was taken away, energies count from that. Rates are for one bond, by harmonic transition-state theory, with no tunnelling or back reaction. Only the molecule, M, X and X's own H vibrate, none more softly than 60 cm⁻¹. A prefactor goes with the barrier as given, and so holds the zero-point term. The rate at 1 bar is the rate once there times the chance that a molecule is there, in equilibrium with an ideal gas, and free energies have each gas at 1 bar. The film needn't last at these temperatures.", "search": "The cells have 336 such bonds. The potential searched 24 at random, and 24 more whose tops or products were their cell's lowest in a quicker look at the rest. At the random ones it found a saddle at 24. Those counts aren't DFT's.", "summary_eV": {"the lowest top over the free gas": {"r²SCAN+rVV10": 1.64, "r²SCAN": 1.76, "rev-vdW-DF2": 1.6, "PBE0-D3(BJ)": 1.61, "note": "The path's stretches weren't all joined by saddles' own descents, so it may have a further hump."}, "the barrier at the bond with the lowest top": {"r²SCAN+rVV10": 1.53, "r²SCAN": 1.55, "rev-vdW-DF2": 1.42, "PBE0-D3(BJ)": 1.49, "note": "The path's stretches weren't all joined by saddles' own descents, so it may have a further hump."}, "the lowest energy of reaction": {"r²SCAN+rVV10": 0.49, "r²SCAN": 0.61, "rev-vdW-DF2": 0.45, "PBE0-D3(BJ)": 0.4, "note": "With the gas taken from the path's start, the film relaxes to a form 0.16 eV over its first, so energies over the bare film may be too high by as much, and the barrier off by as much."}, "a typical top over the free gas": {"r²SCAN+rVV10": 2.65, "r²SCAN": 2.75, "rev-vdW-DF2": 2.6, "PBE0-D3(BJ)": 2.59, "note": "It's over 3 bonds. A doubt at one of them: The path's stretches weren't all joined by saddles' own descents, so it may have a further hump."}, "a typical barrier": {"r²SCAN+rVV10": 2.58, "r²SCAN": 2.58, "rev-vdW-DF2": 2.49, "PBE0-D3(BJ)": 2.54, "note": "It's over 3 bonds. A doubt at one of them: The path's stretches weren't all joined by saddles' own descents, so it may have a further hump."}, "a typical energy of reaction": {"r²SCAN+rVV10": 1.32, "r²SCAN": 1.44, "rev-vdW-DF2": 1.22, "PBE0-D3(BJ)": 1.26, "note": "It's over 3 bonds."}}, "methods_agree_on": {"the sign of the lowest energy of reaction": true, "the sign of a typical energy of reaction": true, "the order of the bonds' tops": true, "the order of their energies of reaction": true}, "bonds": [{"cell": 1, "atoms_M_and_X": [16, 46], "chosen_for": "low products", "outcome": "The path has one saddle. The barrier counts from another minimum of the molecule's, which lies 0.13 eV under the path's start. That minimum was found close by in another search, which may not be among these runs.", "over_the_free_gas_and_the_bare_film_eV": {"before the top": {"r²SCAN+rVV10": -0.12, "r²SCAN": -0.03, "rev-vdW-DF2": -0.14, "PBE0-D3(BJ)": -0.14}, "top": {"r²SCAN+rVV10": 2.29, "r²SCAN": 2.41, "rev-vdW-DF2": 2.23, "PBE0-D3(BJ)": 2.23}, "products": {"r²SCAN+rVV10": 0.49, "r²SCAN": 0.61, "rev-vdW-DF2": 0.45, "PBE0-D3(BJ)": 0.4}}, "barrier_eV": {"r²SCAN+rVV10": 2.41, "r²SCAN": 2.44, "rev-vdW-DF2": 2.37, "PBE0-D3(BJ)": 2.38}, "r²SCAN+rVV10": {"zero-point_energies_to_add_eV": {"before the top": 0.05, "top": 0.11, "products": 0.26}, "top's_imaginary_wavenumber_with_the_rest_of_the_film_held_per_cm": 1218, "bare_film": {"M's_neighbours_Å": "O 1.61, O 1.61, O 1.62, O 1.66", "X's_neighbours_Å": "B 1.37, Si 1.62", "angles_at_X_from_M_degrees": [121], "distances_Å": {"M–X": 1.62}, "Bader_charges": {"M": 3.26, "X": -1.61}, "gap_at_Γ_eV": {"r²SCAN+rVV10": 5.78, "PBE0-D3(BJ)": 7.81}}, "before the top": {"distances_Å": {"M–X": 1.62, "M–Y": 4.18, "Y–H": 0.75, "X–H": 3.68}, "Bader_charges": {"M": 3.26, "X": -1.61, "Y": -0.02, "H": 0.02}, "Y's_neighbours_Å": "H 0.75", "gap_at_Γ_eV": {"r²SCAN+rVV10": 5.85, "PBE0-D3(BJ)": 7.88}}, "top": {"distances_Å": {"M–X": 1.8, "M–Y": 1.68, "Y–H": 1.04, "X–H": 1.23}, "Bader_charges": {"M": 3.21, "X": -1.51, "Y": -0.52, "H": 0.47}, "other_bonds_changed": {"made": {"B–O": 1}}, "gap_at_Γ_eV": {"r²SCAN+rVV10": 5.55, "PBE0-D3(BJ)": 7.56}}, "products": {"distances_Å": {"M–X": 2.99, "M–Y": 1.45, "Y–H": 3.32, "X–H": 0.97}, "Bader_charges": {"M": 3.1, "X": -1.44, "Y": -0.62, "H": 0.65}, "Y's_neighbours_Å": "Si 1.45", "other_bonds_changed": {"made": {"B–O": 1}}, "gap_at_Γ_eV": {"r²SCAN+rVV10": 5.56, "PBE0-D3(BJ)": 7.58}}, "atoms_about_M_at_the_top_Å": "Si(M) 0.00 0.00 0.00; O 0.95 -0.11 1.30; O 0.75 -0.73 -1.24; H(Y) -1.33 0.93 0.40; O -1.11 -1.30 0.29; H(H) -0.69 1.65 0.01; O(X) 0.43 1.69 -0.48; B 0.50 2.17 -1.79; Si 0.56 -0.30 2.86; O -0.13 1.39 -2.72; O -1.03 -0.07 2.94; O 1.17 3.30 -2.06", "rates": {"25 °C": {"log10_prefactor_per_s": 10.4, "log10_rate_once_there_per_s": -30.3, "log10_rate_at_1_bar_per_s": -32.9, "its_range_over_the_methods": [-34.9, -31.9], "free_energy_of_reaction_eV": 1.04}, "400 °C": {"log10_prefactor_per_s": 10.3, "log10_rate_once_there_per_s": -7.7, "log10_rate_at_1_bar_per_s": -10.9, "its_range_over_the_methods": [-11.8, -10.5], "free_energy_of_reaction_eV": 1.51}, "900 °C": {"log10_prefactor_per_s": 10.2, "log10_rate_once_there_per_s": -0.2, "log10_rate_at_1_bar_per_s": -3.4, "its_range_over_the_methods": [-3.9, -3.1], "free_energy_of_reaction_eV": 2.13}}}, "doubts": ["Some of these results are doubtful; see the notes after them."], "notes_on_the_results": {"doubts": ["With the gas taken from the path's start, the film relaxes to a form 0.16 eV over its first, so energies over the bare film may be too high by as much, and the barrier off by as much."]}}, {"cell": 2, "atoms_M_and_X": [7, 100], "chosen_for": "being typical", "outcome": "The path has one saddle. The barrier counts from another minimum of the molecule's, which lies 0.17 eV under the path's start. The products' lowest form is 0.46 eV under the path's own end.", "over_the_free_gas_and_the_bare_film_eV": {"before the top": {"r²SCAN+rVV10": 0.18, "r²SCAN": 0.28, "rev-vdW-DF2": 0.25, "PBE0-D3(BJ)": 0.18}, "top": {"r²SCAN+rVV10": 2.53, "r²SCAN": 2.64, "rev-vdW-DF2": 2.46, "PBE0-D3(BJ)": 2.51}, "products": {"r²SCAN+rVV10": 1.25, "r²SCAN": 1.37, "rev-vdW-DF2": 1.17, "PBE0-D3(BJ)": 1.19}}, "barrier_eV": {"r²SCAN+rVV10": 2.35, "r²SCAN": 2.36, "rev-vdW-DF2": 2.21, "PBE0-D3(BJ)": 2.33}, "r²SCAN+rVV10": {"zero-point_energies_to_add_eV": {"before the top": 0.11, "top": 0.13, "products": 0.26}, "top's_imaginary_wavenumber_with_the_rest_of_the_film_held_per_cm": 1061, "bare_film": {"M's_neighbours_Å": "O 1.60, O 1.62, O 1.62, O 1.63", "X's_neighbours_Å": "Si 1.62, Si 1.62", "angles_at_X_from_M_degrees": [136], "distances_Å": {"M–X": 1.62}, "Bader_charges": {"M": 3.26, "X": -1.63}, "gap_at_Γ_eV": {"r²SCAN+rVV10": 5.71, "PBE0-D3(BJ)": 7.73}}, "before the top": {"distances_Å": {"M–X": 1.62, "M–Y": 3.13, "Y–H": 0.74, "X–H": 3.04}, "Bader_charges": {"M": 3.26, "X": -1.64, "Y": 0.06, "H": -0.05}, "Y's_neighbours_Å": "H 0.74", "gap_at_Γ_eV": {"r²SCAN+rVV10": 5.76, "PBE0-D3(BJ)": 7.77}}, "top": {"distances_Å": {"M–X": 1.91, "M–Y": 1.63, "Y–H": 1.06, "X–H": 1.19}, "Bader_charges": {"M": 3.2, "X": -1.52, "Y": -0.54, "H": 0.48}, "gap_at_Γ_eV": {"r²SCAN+rVV10": 5.75, "PBE0-D3(BJ)": 7.64}}, "products": {"distances_Å": {"M–X": 2.77, "M–Y": 1.46, "Y–H": 3.06, "X–H": 0.97}, "Bader_charges": {"M": 3.11, "X": -1.46, "Y": -0.65, "H": 0.66}, "Y's_neighbours_Å": "Si 1.46", "gap_at_Γ_eV": {"r²SCAN+rVV10": 5.86, "PBE0-D3(BJ)": 7.88}}, "atoms_about_M_at_the_top_Å": "Si(M) 0.00 0.00 0.00; O -0.68 1.32 -0.63; H(Y) -1.03 -1.21 -0.36; O -0.63 -0.12 1.52; O 1.60 0.19 0.38; H(H) -0.40 -1.24 -1.22; O(X) 0.59 -0.75 -1.65; Si 0.00 -0.57 2.93; Si 1.76 -1.85 -1.97; O 1.56 -3.11 -0.98; O -3.64 -1.08 0.24; O 3.24 -1.26 -1.75; O -1.96 -1.81 -2.95; O 1.52 -2.25 -3.52; O -2.65 -3.38 -1.39", "rates": {"25 °C": {"log10_prefactor_per_s": 11.8, "log10_rate_once_there_per_s": -27.9, "log10_rate_at_1_bar_per_s": -37.3, "its_range_over_the_methods": [-39.1, -36.1], "free_energy_of_reaction_eV": 1.81}, "400 °C": {"log10_prefactor_per_s": 11.6, "log10_rate_once_there_per_s": -6.0, "log10_rate_at_1_bar_per_s": -12.9, "its_range_over_the_methods": [-13.7, -12.4], "free_energy_of_reaction_eV": 2.29}, "900 °C": {"log10_prefactor_per_s": 11.4, "log10_rate_once_there_per_s": 1.3, "log10_rate_at_1_bar_per_s": -4.6, "its_range_over_the_methods": [-5.1, -4.3], "free_energy_of_reaction_eV": 2.92}}}}, {"cell": 2, "atoms_M_and_X": [10, 65], "chosen_for": "being typical", "outcome": "The path has one saddle. The products' lowest form is 0.59 eV under the path's own end.", "over_the_free_gas_and_the_bare_film_eV": {"before the top": {"r²SCAN+rVV10": 0.01, "r²SCAN": 0.11, "rev-vdW-DF2": 0.04, "PBE0-D3(BJ)": 0.0}, "top": {"r²SCAN+rVV10": 2.7, "r²SCAN": 2.8, "rev-vdW-DF2": 2.67, "PBE0-D3(BJ)": 2.62}, "products": {"r²SCAN+rVV10": 1.39, "r²SCAN": 1.5, "rev-vdW-DF2": 1.32, "PBE0-D3(BJ)": 1.32}}, "barrier_eV": {"r²SCAN+rVV10": 2.69, "r²SCAN": 2.69, "rev-vdW-DF2": 2.63, "PBE0-D3(BJ)": 2.63}, "r²SCAN+rVV10": {"zero-point_energies_to_add_eV": {"before the top": 0.09, "top": 0.13, "products": 0.23}, "top's_imaginary_wavenumber_with_the_rest_of_the_film_held_per_cm": 828, "bare_film": {"M's_neighbours_Å": "O 1.60, O 1.61, O 1.62, O 1.62", "X's_neighbours_Å": "Si 1.61, Si 1.61", "angles_at_X_from_M_degrees": [137], "distances_Å": {"M–X": 1.61}, "Bader_charges": {"M": 3.27, "X": -1.63}, "gap_at_Γ_eV": {"r²SCAN+rVV10": 5.71, "PBE0-D3(BJ)": 7.73}}, "before the top": {"distances_Å": {"M–X": 1.61, "M–Y": 2.92, "Y–H": 0.74, "X–H": 2.63}, "Bader_charges": {"M": 3.27, "X": -1.63, "Y": 0.01, "H": 0.0}, "Y's_neighbours_Å": "H 0.74", "gap_at_Γ_eV": {"r²SCAN+rVV10": 5.78, "PBE0-D3(BJ)": 7.8}}, "top": {"distances_Å": {"M–X": 1.8, "M–Y": 1.66, "Y–H": 1.26, "X–H": 1.07}, "Bader_charges": {"M": 3.21, "X": -1.55, "Y": -0.62, "H": 0.61}, "gap_at_Γ_eV": {"r²SCAN+rVV10": 5.5, "PBE0-D3(BJ)": 7.31}}, "products": {"distances_Å": {"M–X": 2.97, "M–Y": 1.46, "Y–H": 3.42, "X–H": 0.97}, "Bader_charges": {"M": 3.13, "X": -1.44, "Y": -0.66, "H": 0.64}, "Y's_neighbours_Å": "Si 1.46", "gap_at_Γ_eV": {"r²SCAN+rVV10": 5.76, "PBE0-D3(BJ)": 7.78}}, "atoms_about_M_at_the_top_Å": "Si(M) 0.00 0.00 0.00; O 0.33 -0.51 1.51; O -1.01 -0.89 -0.92; H(Y) 1.29 -0.88 -0.56; O -1.09 1.26 0.32; O(X) 1.12 1.17 -0.78; H(H) 1.67 0.26 -0.94; Si -1.04 -2.41 -1.45; Si 1.38 2.75 -1.19; O -0.05 -3.32 -0.57; O 0.08 3.36 -1.84; O 1.80 3.58 0.13; O 2.61 2.74 -2.22", "rates": {"25 °C": {"log10_prefactor_per_s": 11.6, "log10_rate_once_there_per_s": -33.9, "log10_rate_at_1_bar_per_s": -40.3, "its_range_over_the_methods": [-41.9, -38.9], "free_energy_of_reaction_eV": 1.92}, "400 °C": {"log10_prefactor_per_s": 11.6, "log10_rate_once_there_per_s": -8.6, "log10_rate_at_1_bar_per_s": -14.2, "its_range_over_the_methods": [-14.9, -13.5], "free_energy_of_reaction_eV": 2.36}, "900 °C": {"log10_prefactor_per_s": 11.4, "log10_rate_once_there_per_s": -0.1, "log10_rate_at_1_bar_per_s": -5.3, "its_range_over_the_methods": [-5.7, -4.9], "free_energy_of_reaction_eV": 2.94}}}}, {"cell": 2, "atoms_M_and_X": [10, 104], "chosen_for": "being typical", "outcome": "The path has one saddle. The barrier counts from another minimum of the molecule's, which lies 0.00 eV under the path's start. The products' lowest form is 0.06 eV under the path's own end.", "over_the_free_gas_and_the_bare_film_eV": {"before the top": {"r²SCAN+rVV10": 0.01, "r²SCAN": 0.1, "rev-vdW-DF2": 0.04, "PBE0-D3(BJ)": -0.01}, "top": {"r²SCAN+rVV10": 2.71, "r²SCAN": 2.8, "rev-vdW-DF2": 2.68, "PBE0-D3(BJ)": 2.64}, "products": {"r²SCAN+rVV10": 1.32, "r²SCAN": 1.44, "rev-vdW-DF2": 1.18, "PBE0-D3(BJ)": 1.27}}, "barrier_eV": {"r²SCAN+rVV10": 2.7, "r²SCAN": 2.7, "rev-vdW-DF2": 2.64, "PBE0-D3(BJ)": 2.65}, "r²SCAN+rVV10": {"zero-point_energies_to_add_eV": {"before the top": 0.1, "top": 0.14, "products": 0.25}, "top's_imaginary_wavenumber_with_the_rest_of_the_film_held_per_cm": 718, "bare_film": {"M's_neighbours_Å": "O 1.60, O 1.61, O 1.62, O 1.62", "X's_neighbours_Å": "Si 1.61, Si 1.62", "angles_at_X_from_M_degrees": [143], "distances_Å": {"M–X": 1.62}, "Bader_charges": {"M": 3.27, "X": -1.63}, "gap_at_Γ_eV": {"r²SCAN+rVV10": 5.71, "PBE0-D3(BJ)": 7.73}}, "before the top": {"distances_Å": {"M–X": 1.62, "M–Y": 2.92, "Y–H": 0.74, "X–H": 3.0}, "Bader_charges": {"M": 3.27, "X": -1.63, "Y": 0.01, "H": 0.0}, "Y's_neighbours_Å": "H 0.74", "gap_at_Γ_eV": {"r²SCAN+rVV10": 5.78, "PBE0-D3(BJ)": 7.8}}, "top": {"distances_Å": {"M–X": 1.84, "M–Y": 1.63, "Y–H": 1.24, "X–H": 1.07}, "Bader_charges": {"M": 3.21, "X": -1.54, "Y": -0.62, "H": 0.6}, "gap_at_Γ_eV": {"r²SCAN+rVV10": 5.52, "PBE0-D3(BJ)": 7.35}}, "products": {"distances_Å": {"M–X": 3.38, "M–Y": 1.45, "Y–H": 2.39, "X–H": 0.97}, "Bader_charges": {"M": 3.13, "X": -1.48, "Y": -0.66, "H": 0.67}, "Y's_neighbours_Å": "Si 1.45", "gap_at_Γ_eV": {"r²SCAN+rVV10": 5.75, "PBE0-D3(BJ)": 7.76}}, "atoms_about_M_at_the_top_Å": "Si(M) 0.00 0.00 0.00; O 1.04 1.03 -0.70; O -1.01 -0.91 -0.90; H(Y) 1.18 -1.12 -0.12; O -1.13 1.13 0.53; O(X) 0.27 -0.65 1.70; H(H) 0.97 -1.21 1.10; Si -1.15 -2.45 -1.33; Si 0.57 -0.17 3.26; O -0.20 -3.38 -0.42; O -0.66 0.77 3.67; O 2.01 0.56 3.29; O 0.67 -1.50 4.13", "rates": {"25 °C": {"log10_prefactor_per_s": 11.4, "log10_rate_once_there_per_s": -34.2, "log10_rate_at_1_bar_per_s": -40.6, "its_range_over_the_methods": [-42.2, -39.4], "free_energy_of_reaction_eV": 1.86}, "400 °C": {"log10_prefactor_per_s": 11.4, "log10_rate_once_there_per_s": -8.8, "log10_rate_at_1_bar_per_s": -14.4, "its_range_over_the_methods": [-15.1, -13.9], "free_energy_of_reaction_eV": 2.33}, "900 °C": {"log10_prefactor_per_s": 11.3, "log10_rate_once_there_per_s": -0.3, "log10_rate_at_1_bar_per_s": -5.5, "its_range_over_the_methods": [-5.9, -5.2], "free_energy_of_reaction_eV": 2.95}}}, "doubts": ["Some of these results are doubtful; see the notes after them."], "notes_on_the_results": {"doubts": ["The path's stretches weren't all joined by saddles' own descents, so it may have a further hump."]}}, {"cell": 3, "atoms_M_and_X": [20, 78], "chosen_for": "a low top", "outcome": "The path has one saddle. The products' lowest form is 0.09 eV under the path's own end.", "over_the_free_gas_and_the_bare_film_eV": {"before the top": {"r²SCAN+rVV10": 0.12, "r²SCAN": 0.22, "rev-vdW-DF2": 0.18, "PBE0-D3(BJ)": 0.11}, "top": {"r²SCAN+rVV10": 1.73, "r²SCAN": 1.83, "rev-vdW-DF2": 1.72, "PBE0-D3(BJ)": 1.66}, "products": {"r²SCAN+rVV10": 0.91, "r²SCAN": 1.0, "rev-vdW-DF2": 0.92, "PBE0-D3(BJ)": 0.75}}, "barrier_eV": {"r²SCAN+rVV10": 1.61, "r²SCAN": 1.61, "rev-vdW-DF2": 1.53, "PBE0-D3(BJ)": 1.55}, "r²SCAN+rVV10": {"zero-point_energies_to_add_eV": {"before the top": 0.12, "top": 0.2, "products": 0.26}, "top's_imaginary_wavenumber_with_the_rest_of_the_film_held_per_cm": 410, "bare_film": {"M's_neighbours_Å": "O 1.61, O 1.61, O 1.62, O 1.62", "X's_neighbours_Å": "Si 1.60, Si 1.61", "angles_at_X_from_M_degrees": [149], "distances_Å": {"M–X": 1.61}, "Bader_charges": {"M": 3.28, "X": -1.62}, "gap_at_Γ_eV": {"r²SCAN+rVV10": 5.61, "PBE0-D3(BJ)": 7.63}}, "before the top": {"distances_Å": {"M–X": 1.61, "M–Y": 3.42, "Y–H": 0.74, "X–H": 3.33}, "Bader_charges": {"M": 3.28, "X": -1.62, "Y": -0.05, "H": 0.05}, "Y's_neighbours_Å": "H 0.74", "gap_at_Γ_eV": {"r²SCAN+rVV10": 5.65, "PBE0-D3(BJ)": 7.67}}, "top": {"distances_Å": {"M–X": 1.71, "M–Y": 1.55, "Y–H": 1.58, "X–H": 1.93}, "Bader_charges": {"M": 3.2, "X": -1.63, "Y": -0.68, "H": 0.69}, "other_bonds_changed": {"made": {"O–H(H)": 1}}, "gap_at_Γ_eV": {"r²SCAN+rVV10": 4.87, "PBE0-D3(BJ)": 6.71}}, "products": {"distances_Å": {"M–X": 3.17, "M–Y": 1.45, "Y–H": 2.07, "X–H": 1.0}, "Bader_charges": {"M": 3.11, "X": -1.51, "Y": -0.63, "H": 0.7}, "Y's_neighbours_Å": "Si 1.45", "gap_at_Γ_eV": {"r²SCAN+rVV10": 5.68, "PBE0-D3(BJ)": 7.7}}, "atoms_about_M_at_the_top_Å": "Si(M) 0.00 0.00 0.00; H(Y) 0.50 -1.34 -0.59; O 0.72 0.97 -1.15; O -1.59 -0.48 -0.36; O(X) 0.96 -0.37 1.36; O -0.71 1.32 0.89; H(H) 1.04 -2.16 0.65; B -2.47 -1.43 -0.68; Si 2.19 0.16 2.23; O 1.34 -3.04 1.05; O 3.49 0.45 1.29; O 1.87 1.57 3.00; O 3.04 -2.22 -1.64; O -1.04 -3.90 1.33; O 2.59 -0.92 3.39; P 0.42 -3.98 1.80", "rates": {"25 °C": {"log10_prefactor_per_s": 11.3, "log10_rate_once_there_per_s": -16.0, "log10_rate_at_1_bar_per_s": -25.0, "its_range_over_the_methods": [-26.6, -23.8], "free_energy_of_reaction_eV": 1.47}, "400 °C": {"log10_prefactor_per_s": 11.7, "log10_rate_once_there_per_s": -0.4, "log10_rate_at_1_bar_per_s": -7.5, "its_range_over_the_methods": [-8.3, -7.0], "free_energy_of_reaction_eV": 1.97}, "900 °C": {"log10_prefactor_per_s": 11.6, "log10_rate_once_there_per_s": 4.7, "log10_rate_at_1_bar_per_s": -1.6, "its_range_over_the_methods": [-2.0, -1.3], "free_energy_of_reaction_eV": 2.63}}}}, {"cell": 3, "atoms_M_and_X": [26, 78], "chosen_for": "a low top", "outcome": "The path has one saddle. The barrier counts from another minimum of the molecule's, which lies 0.90 eV under the path's start.", "over_the_free_gas_and_the_bare_film_eV": {"before the top": {"r²SCAN+rVV10": 0.12, "r²SCAN": 0.22, "rev-vdW-DF2": 0.18, "PBE0-D3(BJ)": 0.11}, "top": {"r²SCAN+rVV10": 1.64, "r²SCAN": 1.76, "rev-vdW-DF2": 1.6, "PBE0-D3(BJ)": 1.61}, "products": {"r²SCAN+rVV10": 0.93, "r²SCAN": 1.04, "rev-vdW-DF2": 0.93, "PBE0-D3(BJ)": 0.81}}, "barrier_eV": {"r²SCAN+rVV10": 1.53, "r²SCAN": 1.55, "rev-vdW-DF2": 1.42, "PBE0-D3(BJ)": 1.49}, "r²SCAN+rVV10": {"zero-point_energies_to_add_eV": {"before the top": 0.13, "top": 0.19, "products": 0.25}, "top's_imaginary_wavenumber_with_the_rest_of_the_film_held_per_cm": 400, "bare_film": {"M's_neighbours_Å": "O 1.60, O 1.62, O 1.62, O 1.64", "X's_neighbours_Å": "Si 1.60, Si 1.61", "angles_at_X_from_M_degrees": [149], "distances_Å": {"M–X": 1.6}, "Bader_charges": {"M": 3.26, "X": -1.62}, "gap_at_Γ_eV": {"r²SCAN+rVV10": 5.61, "PBE0-D3(BJ)": 7.63}}, "before the top": {"distances_Å": {"M–X": 1.6, "M–Y": 4.92, "Y–H": 0.74, "X–H": 3.32}, "Bader_charges": {"M": 3.26, "X": -1.62, "Y": -0.05, "H": 0.05}, "Y's_neighbours_Å": "H 0.74", "gap_at_Γ_eV": {"r²SCAN+rVV10": 5.65, "PBE0-D3(BJ)": 7.67}}, "top": {"distances_Å": {"M–X": 1.75, "M–Y": 1.51, "Y–H": 1.44, "X–H": 1.98}, "Bader_charges": {"M": 3.18, "X": -1.62, "Y": -0.67, "H": 0.7}, "other_bonds_changed": {"made": {"O–H(H)": 1}}, "gap_at_Γ_eV": {"r²SCAN+rVV10": 5.29, "PBE0-D3(BJ)": 7.15}}, "products": {"distances_Å": {"M–X": 2.63, "M–Y": 1.44, "Y–H": 2.02, "X–H": 0.99}, "Bader_charges": {"M": 3.1, "X": -1.52, "Y": -0.63, "H": 0.71}, "Y's_neighbours_Å": "Si 1.44", "gap_at_Γ_eV": {"r²SCAN+rVV10": 5.62, "PBE0-D3(BJ)": 7.63}}, "atoms_about_M_at_the_top_Å": "Si(M) 0.00 0.00 0.00; H(Y) -0.33 -1.40 0.46; O 1.13 0.35 -1.18; O -0.61 1.47 0.56; O(X) -1.31 -0.26 -1.12; O 1.22 -0.08 1.29; H(H) -0.93 -2.14 -0.63; B 0.87 -0.35 2.55; Si 0.11 2.90 0.49; Si 2.06 1.65 -1.32; O -0.45 -0.16 2.98; Si -2.32 0.18 -2.27; O -1.05 -3.06 -1.02; O -1.58 0.80 -3.57; O -3.36 1.31 -1.74; O -3.19 -1.14 -2.70; P -1.94 -4.11 -0.38; O -2.04 -3.96 1.15", "rates": {"25 °C": {"log10_prefactor_per_s": 11.4, "log10_rate_once_there_per_s": -14.4, "log10_rate_at_1_bar_per_s": -23.4, "its_range_over_the_methods": [-25.5, -22.8], "free_energy_of_reaction_eV": 1.49}, "400 °C": {"log10_prefactor_per_s": 11.8, "log10_rate_once_there_per_s": 0.4, "log10_rate_at_1_bar_per_s": -6.7, "its_range_over_the_methods": [-7.7, -6.5], "free_energy_of_reaction_eV": 1.97}, "900 °C": {"log10_prefactor_per_s": 11.8, "log10_rate_once_there_per_s": 5.3, "log10_rate_at_1_bar_per_s": -1.1, "its_range_over_the_methods": [-1.6, -0.9], "free_energy_of_reaction_eV": 2.63}}}, "doubts": ["Some of these results are doubtful; see the notes after them."], "notes_on_the_results": {"doubts": ["The path's stretches weren't all joined by saddles' own descents, so it may have a further hump."]}}], "run_times": ["r²SCAN+rVV10 relaxation of the film alone, in VASP, 3 runs (113 atoms): 338 to 734 s each on 16 vCPUs (AMD EPYC, Intel Xeon).", "a search for the reaction's paths with the learned potential PET-MAD and D3(BJ), 3 runs (115 atoms): 4,312 to 5,246 s each on 8 vCPUs (AMD EPYC).", "r²SCAN+rVV10 search for the saddle and its two sides, in VASP, with the learned potential PET-MAD choosing the steps, 6 runs (115 atoms): 1,502 to 5,734 s each on 16 vCPUs (AMD EPYC, Intel Xeon).", "r²SCAN+rVV10 relaxation of the products, in VASP, with the learned potential PET-MAD choosing the steps, 6 runs (115 atoms): 153 to 512 s each on 16 vCPUs (AMD EPYC, Intel Xeon).", "r²SCAN+rVV10 relaxation of the film once the gas is taken out, in VASP, with the learned potential PET-MAD choosing the steps, 6 runs (113 atoms): 183 to 325 s each on 16 vCPUs (AMD EPYC, Intel Xeon).", "single points in r²SCAN+rVV10, then rev-vdW-DF2, then r²SCAN, then PBE0-D3(BJ), in VASP, 22 runs (2 to 115 atoms): 162 to 2,564 s each on 16 vCPUs (AMD EPYC, Intel Xeon).", "r²SCAN+rVV10 vibrations of the reacting atoms, by finite differences, in VASP, 24 runs (113 to 115 atoms): 506 to 1,829 s each on 16 vCPUs (AMD EPYC, Intel Xeon).", "r²SCAN+rVV10 single points with no spin, opposed spins and as a triplet, in VASP, 12 runs (115 atoms): 870 to 5,716 s each on 16 vCPUs (AMD EPYC, Intel Xeon).", "r²SCAN+rVV10 relaxation and vibrations of the free gas, in VASP (2 atoms): 198 s on 16 vCPUs (AMD EPYC)."]}